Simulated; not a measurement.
{"material": "amorphous Si₅₆H₄₄ at 1.927 g/cm³", "family": "covalent amorphous films", "design": {"base": "Si", "second": "H", "second_percent": 44, "third": null, "third_percent": 0, "fourth": null, "fourth_percent": 0, "packing": 93}, "nominal_atomic_percent": {"H": 44.0, "Si": 56.0}, "method": "One cell of this glass, which learned potentials quenched from the melt and DFT then relaxed. One cell's values scatter about the glass's. Springs hindered gas molecules from forming while it was hot, and where there is Si they also hinder any O from bonding to C or H. The density is an input. So fast a quench leaves far more dangling bonds than a real film has, and the composition may really crystallise or unmix. VASP then calculated the cells in r²SCAN+rVV10 at one k-point, without spin. A cell counts as relaxed if no force is over 0.15 eV/Å. A learned potential proposes how the ions follow a strain or a field, and directions in which it slides are pinned. That can leave one cell's modulus a fifth too high. The moduli are Voigt's averages, an upper bound. Neighbours are counted within 0.4 Å of the sum of their covalent radii but not across four-membered rings, and their means are over the atoms other than hydrogen. The mean bond length averages each kind of bond's median, and leaves out bonds to hydrogen. The formation energy is from the elements' crystals and molecules, whose runs had their own cutoff and k-meshes, with no correction. The electrons' responses are plain r²SCAN's. The spectrum is of independent electrons on a finer mesh, with the empty bands raised by HSE06's shift. The index is at 633 nm, from ε∞ in a finite field, with that spectrum's dispersion. A defect's absorption can pull a cell's index below √ε∞.", "check_against_measurements": {"summary": "Against measurements on deposited films, at their measured densities, this method's mean error, and its root-mean-square error in a change, were: Young's modulus 15% high and 31% (9 cases, and 4 with no value); index 31% high and 76% (10 cases, and 7 with no value); dielectric constant κ 4% low and 23% (13 cases, and 1 with no value). Over amorphous materials of all sorts, they were 1% high and 2% for 50 bond lengths, and 1% high and 13% for 53 coordination numbers. The index did no better than predicting no change. No formation energy or thermal conductivity was compared.", "properties": {"Young's modulus": {"bar": "missed, with an error in a change of 31%, against a bar of 22% and 143% for predicting no change", "least_change_taken_as_resolved": "37%"}, "dielectric constant κ": {"bar": "missed, with an error in a change of 23%, against a bar of 15% and 40% for predicting no change", "least_change_taken_as_resolved": "27%"}, "mean bond length": {"bar": "missed, with an error in a change of 2.7% among films, against a bar of 2% and 22% for predicting no change", "least_change_taken_as_resolved": "4%"}, "mean coordination number": {"bar": "missed, with an error in a change of 13% (15% among films), against a bar of 10% and 69% for predicting no change", "least_change_taken_as_resolved": "17%"}}, "failed": {"refractive index": "an error in a change of 76%, against a bar of 3.5% and 18% for predicting no change"}}, "atoms_in_the_cell": {"H": 64, "Si": 82}, "density_g_per_cm3": 1.927, "youngs_modulus_gpa": 60.66, "mean_coordination": 4.012, "mean_bond_length_angstrom": 2.323, "formation_energy_ev_per_atom": 0.197, "pressure_gpa": 3.282, "bulk_modulus_gpa": 42.772, "shear_modulus_gpa": 24.002, "failures": [], "structure_from_the_learned_potential": {"cubic_cell_side_angstrom": 12.683, "positions_angstrom": {"H": [[3.517, 7.23, 3.653], [6.509, 5.011, 0.255], [5.45, 5.862, 3.481], [1.185, 9.33, 10.621], [0.25, 7.459, 10.471], [2.256, 0.983, 7.616], [11.505, 1.629, 12.528], [0.19, 5.82, 8.751], [4.88, 9.292, 10.551], [4.238, 0.557, 11.652], [0.278, 6.656, 0.712], [9.99, 3.169, 0.57], [9.614, 5.444, 6.363], [10.801, 5.314, 1.05], [1.117, 0.166, 0.131], [3.307, 10.354, 11.341], [10.984, 1.586, 5.317], [6.626, 2.669, 0.243], [5.553, 1.748, 9.573], [8.303, 0.1, 4.67], [1.024, 11.669, 10.953], [10.215, 5.548, 3.257], [4.051, 7.153, 10.115], [11.489, 12.554, 9.84], [11.733, 4.633, 7.093], [2.297, 6.515, 1.895], [11.454, 2.222, 9.826], [7.095, 6.176, 11.029], [0.268, 8.87, 1.067], [2.884, 6.982, 6.023], [7.486, 10.709, 7.422], [0.608, 3.816, 7.673], [3.596, 11.257, 2.381], [3.384, 9.445, 8.958], [11.215, 7.29, 1.691], [5.975, 7.586, 9.334], [9.161, 12.009, 8.734], [2.934, 0.337, 1.668], [0.394, 5.362, 11.416], [10.262, 1.074, 8.201], [12.497, 1.793, 7.142], [4.157, 4.121, 2.792], [8.095, 0.351, 7.641], [2.802, 1.006, 9.964], [4.062, 5.123, 12.004], [0.894, 1.515, 11.348], [1.07, 5.257, 5.876], [2.305, 4.029, 0.649], [7.701, 8.346, 8.269], [6.097, 12.011, 4.379], [7.836, 10.878, 11.204], [2.443, 8.07, 11.451], [8.586, 9.792, 9.035], [9.069, 11.564, 6.342], [1.964, 7.443, 9.078], [4.981, 11.382, 0.313], [9.908, 3.366, 7.42], [6.801, 11.966, 9.416], [0.63, 0.321, 9.183], [4.678, 2.869, 11.485], [12.39, 9.326, 3.268], [2.85, 5.595, 4.347], [1.524, 8.356, 4.439], [4.792, 6.887, 0.36]], "Si": [[0.173, 11.958, 0.835], [1.078, 3.491, 9.037], [1.289, 9.942, 1.036], [1.753, 11.344, 4.776], [10.956, 4.431, 3.919], [10.936, 9.911, 7.114], [7.164, 12.314, 10.812], [10.874, 10.286, 10.894], [7.274, 5.367, 7.951], [12.377, 11.414, 6.037], [8.62, 7.286, 7.791], [3.256, 6.743, 8.943], [4.643, 12.122, 7.732], [10.019, 10.249, 1.754], [0.036, 2.404, 12.176], [8.837, 0.39, 0.672], [6.273, 1.963, 3.169], [12.285, 7.106, 9.19], [5.042, 9.129, 6.251], [7.72, 9.176, 11.386], [7.044, 10.965, 3.896], [6.549, 5.454, 4.409], [12.337, 0.219, 2.893], [5.513, 5.237, 6.476], [6.681, 4.987, 10.227], [10.077, 8.036, 1.122], [12.401, 4.196, 10.777], [0.821, 6.471, 2.073], [5.315, 1.616, 8.102], [2.634, 10.238, 2.912], [7.52, 3.897, 2.996], [9.406, 8.341, 5.726], [6.798, 9.111, 0.788], [11.055, 5.357, 6.01], [6.128, 10.344, 7.884], [2.942, 10.738, 8.36], [3.156, 4.44, 9.1], [0.255, 8.032, 3.739], [7.78, 7.423, 4.184], [2.919, 9.235, 12.227], [7.811, 11.017, 1.695], [9.859, 8.31, 11.467], [10.597, 1.03, 9.643], [7.698, 5.219, 1.119], [4.166, 2.779, 3.449], [4.182, 3.452, 7.243], [2.952, 2.684, 5.423], [12.25, 1.047, 5.882], [4.122, 8.442, 3.059], [5.412, 12.63, 12.328], [8.807, 1.238, 11.122], [7.396, 1.558, 7.137], [0.697, 10.692, 8.016], [4.559, 4.236, 10.926], [1.728, 1.277, 8.98], [8.364, 3.354, 10.237], [1.305, 3.104, 1.268], [8.015, 7.397, 1.852], [3.573, 10.888, 6.106], [9.758, 10.675, 8.941], [1.451, 0.974, 4.472], [1.837, 4.604, 4.775], [8.512, 3.383, 7.93], [4.123, 7.096, 6.835], [11.638, 7.546, 5.587], [0.383, 4.389, 2.963], [9.762, 4.614, 0.258], [6.051, 8.937, 4.226], [9.044, 10.687, 5.146], [0.378, 10.516, 10.289], [10.147, 4.758, 10.673], [10.702, 11.63, 0.045], [10.592, 11.52, 3.599], [0.077, 8.496, 7.435], [2.511, 1.546, 2.422], [4.636, 8.3, 0.807], [6.683, 1.372, 0.981], [10.156, 0.977, 2.522], [10.045, 6.852, 9.65], [6.098, 8.986, 9.769], [7.765, 1.465, 4.879], [9.368, 2.762, 3.782]]}}, "structure_relaxed_by_dft": {"cubic_cell_side_angstrom": 12.683, "positions_angstrom": {"H": [[3.559, 7.2, 3.708], [6.458, 4.985, 0.27], [5.525, 5.88, 3.448], [1.21, 9.265, 10.53], [0.203, 7.428, 10.518], [2.353, 1.101, 7.631], [11.436, 1.59, 12.565], [0.149, 5.815, 8.726], [4.988, 9.572, 10.568], [4.263, 0.579, 11.619], [0.287, 6.668, 0.729], [9.896, 3.144, 0.526], [9.621, 5.417, 6.379], [10.774, 5.253, 1.102], [1.148, 0.139, 0.157], [3.275, 10.044, 11.273], [11.012, 1.649, 5.352], [6.328, 2.697, 0.314], [5.631, 1.821, 9.608], [8.314, 0.098, 4.728], [1.109, 11.623, 10.902], [10.255, 5.576, 3.285], [4.039, 7.232, 10.124], [11.483, 12.6, 9.796], [11.741, 4.512, 7.104], [2.338, 6.513, 1.901], [11.419, 2.277, 9.648], [7.083, 6.2, 11.075], [0.247, 8.87, 1.17], [2.849, 7.002, 6.033], [7.532, 10.752, 7.346], [0.594, 3.839, 7.689], [3.645, 11.228, 2.356], [3.462, 9.427, 8.939], [11.224, 7.279, 1.668], [5.939, 7.679, 9.421], [9.048, 12.003, 8.849], [3.046, 0.385, 1.636], [0.299, 5.334, 11.464], [10.181, 1.016, 8.103], [12.479, 1.769, 7.227], [4.224, 4.183, 2.803], [8.097, 0.372, 7.622], [2.813, 1.061, 10.014], [4.015, 5.195, 12.001], [0.796, 1.448, 11.326], [1.039, 5.219, 5.86], [2.229, 4.044, 0.548], [7.634, 8.364, 8.162], [6.109, 11.977, 4.399], [7.922, 10.923, 11.279], [2.248, 7.82, 11.601], [8.676, 9.692, 9.01], [9.114, 11.564, 6.331], [1.927, 7.504, 9.061], [4.913, 11.31, 0.213], [9.902, 3.393, 7.484], [6.786, 11.942, 9.449], [0.679, 0.307, 9.109], [4.616, 2.914, 11.503], [12.356, 9.272, 3.337], [2.836, 5.605, 4.355], [1.567, 8.323, 4.466], [4.866, 6.751, 0.451]], "Si": [[0.195, 11.914, 0.838], [1.046, 3.507, 9.06], [1.308, 9.9, 1.062], [1.786, 11.384, 4.759], [10.983, 4.42, 3.91], [10.952, 10.079, 7.109], [7.15, 12.329, 10.839], [10.948, 10.293, 10.877], [7.246, 5.399, 7.96], [12.428, 11.5, 6.017], [8.604, 7.304, 7.77], [3.23, 6.809, 8.958], [4.679, 12.185, 7.76], [9.968, 10.235, 1.653], [12.65, 2.348, 12.174], [8.86, 0.467, 0.643], [6.259, 1.934, 3.18], [12.252, 7.089, 9.221], [5.035, 9.172, 6.239], [7.758, 9.214, 11.397], [7.051, 10.934, 3.886], [6.589, 5.449, 4.417], [12.347, 0.17, 2.91], [5.501, 5.298, 6.47], [6.651, 5.028, 10.246], [10.086, 8.015, 1.091], [12.327, 4.165, 10.8], [0.857, 6.451, 2.082], [5.333, 1.692, 8.142], [2.682, 10.222, 2.921], [7.537, 3.86, 3.011], [9.469, 8.273, 5.705], [6.756, 9.106, 0.78], [11.068, 5.274, 6.037], [6.179, 10.389, 7.83], [3.04, 10.75, 8.406], [3.118, 4.496, 9.099], [0.291, 7.989, 3.767], [7.818, 7.421, 4.177], [2.846, 9.018, 12.25], [7.776, 11.041, 1.657], [9.904, 8.325, 11.451], [10.577, 1.058, 9.531], [7.644, 5.202, 1.138], [4.186, 2.837, 3.453], [4.186, 3.512, 7.248], [2.998, 2.662, 5.442], [12.301, 1.128, 5.895], [4.15, 8.4, 3.07], [5.384, 12.613, 12.358], [8.826, 1.25, 11.093], [7.387, 1.584, 7.127], [0.812, 10.634, 7.938], [4.513, 4.283, 10.935], [1.762, 1.304, 8.991], [8.29, 3.348, 10.254], [1.306, 3.072, 1.224], [8.011, 7.395, 1.832], [3.621, 10.98, 6.097], [9.749, 10.705, 8.963], [1.448, 1.005, 4.421], [1.854, 4.572, 4.778], [8.49, 3.406, 7.949], [4.093, 7.151, 6.843], [11.689, 7.45, 5.611], [0.414, 4.353, 2.947], [9.717, 4.61, 0.28], [6.074, 8.91, 4.238], [9.076, 10.695, 5.119], [0.443, 10.487, 10.213], [10.077, 4.765, 10.687], [10.724, 11.648, 0.011], [10.566, 11.448, 3.511], [12.641, 8.512, 7.47], [2.575, 1.571, 2.402], [4.632, 8.18, 0.81], [6.652, 1.39, 0.977], [10.148, 0.932, 2.523], [9.996, 6.853, 9.645], [6.14, 9.103, 9.76], [7.788, 1.479, 4.873], [9.408, 2.751, 3.76]]}}, "run_times": ["melt and quenches on learned NEPs in LAMMPS, and an anneal on PET-MAD-S 1.6, 6 runs (145 to 146 atoms): 6,234 to 6,518 s each on 4 vCPUs (AMD EPYC).", "r²SCAN+rVV10 relaxation in VASP, 6 runs (145 to 146 atoms): 265 to 3,183 s each on 16 vCPUs (AMD EPYC).", "r²SCAN response to a field in VASP, 3 runs (145 to 146 atoms): 569 to 1,589 s each on 16 vCPUs (AMD EPYC, Intel Xeon).", "r²SCAN+rVV10 force constants in VASP, 3 runs (145 to 146 atoms): 480 to 874 s each on 16 vCPUs (Intel Xeon).", "r²SCAN+rVV10 elastic constants in VASP, 6 runs (145 to 146 atoms): 553 to 945 s each on 16 vCPUs (AMD EPYC, Intel Xeon).", "HSE06 levels in VASP, 4 runs (145 to 146 atoms): 63 to 154 s each on 16 vCPUs (AMD EPYC, Intel Xeon).", "r²SCAN optical spectrum in VASP, 4 runs (145 to 146 atoms): 326 to 410 s each on 16 vCPUs (AMD EPYC).", "r²SCAN response to a field in VASP, with no result: 80 s on 16 vCPUs (AMD EPYC)."]}